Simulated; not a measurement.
{"formula": "K2PuF6", "space_group": "Immm", "property": "Bader charges", "method": {"name": "r²SCAN+U (U = 1 eV on Pu), with Bader's analysis of the density", "program": "our DFT code", "known_error": "In our tests on over 100 crystals, our DFT code's and VASP's mean charges of an element differed by 0.01 e in the median, and by about 0.3 e at most, in perchlorates, where our DFT code's match a calculation with all the electrons."}, "notes": ["A Bader charge is not an oxidation state: in a salt it's usually smaller, and in an alloy it also counts how the atoms share the space.", "Our own script averages the atoms' charges, and gives any maximum of the density on a bond between two like atoms of a non-metal or metalloid to those atoms.", "The values leave out spin–orbit coupling.", "The remaining notes are on the crystal's structure and ground state.", "r²SCAN+U can choose the wrong magnetic order, or give one to a crystal that really has none."], "caution": "The crystal's structure or ground state is in some doubt; see the notes after the results.", "values": {"mean_charges_e": {"K": 0.9, "Pu": 2.78, "F": -0.76}, "mean_basin_volumes_Å3": {"K": 18.8, "Pu": 15.4, "F": 15.5}}, "structure": {"cell": {"a": 4.048, "b": 6.057, "c": 12.364}, "sites": [["K", "4i", 0, 0, 0.3313], ["Pu", "2a", 0, 0, 0], ["F", "4h", 0, 0.2966, 0.5], ["F", "8l", 0, 0.2196, 0.1412]], "relaxed_in": "r²SCAN+U (U = 1 eV on Pu)", "starting_structure": "a calculated one, made by putting other elements into a structure from the Materials Project or the Crystallography Open Database and relaxing it with the learned potential PET-OMat"}, "ground_state": {"method": "r²SCAN+U", "program": "our DFT code", "energy_above_hull_meV_per_atom": 0, "magnetic_order": "ferromagnetic", "kind_of_order_is_decided_in_this_method": false}, "notes_on_the_results": {"notes": ["The basins leave out 4% of the cell, where the density is under 0.001 electrons per bohr³.", "The remaining notes are on the crystal's structure and ground state.", "The ground state's moments on plutonium are the spins alone, without the orbital moments that spin–orbit coupling brings. The real moments on plutonium, and their order, may be quite different, or they may vanish.", "The magnetic order is undecided, since the lowest states are too close to rank with confidence.", "The gap depends on the order: in r²SCAN+U and on the same k-points, another state, with opposed spins and no net moment, has a gap that is 0.18 eV wider.", "An order of the f orbitals strains the crystal by up to 0.3% and shifts atoms by up to 0.03 Å, which is averaged out in the structure that is given."]}, "run_times": {"this_property": ["Our DFT code, r²SCAN+U single point with Bader charges (9 atoms, 270 k-points, spin-polarised): 22 s on 16 vCPUs (AMD EPYC)."]}}